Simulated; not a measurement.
{"material": "amorphous SiO₂/largely crystalline HfO₂ with an oxide layer of 75% Yb and 25% Be", "family": "dipole layers between amorphous silica and largely crystalline hafnia", "design": {"dopant": "Be", "codopant": "Yb", "share": 75}, "added_cations_1e14_per_cm2": {"Be": 1.81, "Yb": 5.44}, "method": "Learned potentials made this structure. NEP89 quenched the two films, and PET-MAD relaxed them, and then, with every mass set to 25 u, melted the middle of the stack at 5000 K, held it at 3200 K for 4.5 ps, cooled it to 1400 K in 9 ps and then to 100 K, and relaxed it. r²SCAN in VASP at 420 eV (PAW, Γ point, dipole correction) then relaxed it for up to 12 steps, towards 0.12 eV/Å. Atoms tagged 0 stayed where the potentials put them, and those tagged 2 moved as one body. A threshold shift is the vacuum step of a blank, which is the same stack with a layer of HfO₂, less this stack's. The learned potential is poor for open 4f shells, so it melted Lu in place of Yb, and only the DFT relaxation tells the two apart. There Yb is trivalent, with its 4f electrons held in the core, so their levels are left out of the gap. Our DFT code has no PAW file of Eu, Gd or Yb with 4f in the core, so VASP calculated these cells. The undoped ones are our DFT code's.", "check_against_measurements": "This method missed its check: for six elements, differences between mean shifts were 0.32 V off, where 0.25 was allowed and predicting no change gives 0.44. That supports a large change's direction, and not its size. The other quantities are unchecked. No measured shift was compared for Be. No measured shift was compared for Yb.", "limits": "There is no silicon channel, gate metal or fixed charge, and the layer was put at the interface by hand. The potentials have no explicit long-range electrostatics. PET-MAD's energies favour large dipoles more than r²SCAN's do, so it probably exaggerates differences between layers. The slab's free faces can set its gap. The melt's height is fixed by an assumed volume for each oxide, which the added thickness mostly repeats.", "note": "This is one small glass. Its step scatters from glass to glass by 0.6 to 1.2 V, depending on the layer, so only the mean of many is a prediction. A state's shares are of its weight inside VASP's PAW spheres, and another division would give other shares.", "zero_of_the_shifts": "The blank only adds HfO₂ to HfO₂, which should shift nothing, yet its vacuum step lies 0.26 ± 0.05 V from that of the stack with no layer, for an unknown cause. So the zero of these shifts is unsure by about that much, and those from the blank were mostly more negative than the measured ones.", "threshold_shift_of_all_cells_V": {"mean": -0.31, "standard_error": 0.082, "cells": 125, "mean_from_the_stack_with_no_layer": -0.051}, "r2SCAN": {"vacuum_step_hafnia_less_silica_eV": -0.865, "slab_gap_eV": 4.427, "highest_filled_state_shares": {"Si": 0.0, "O": 0.94, "Hf": 0.06, "Yb": 0.0, "Be": 0.0}, "lowest_empty_state_shares": {"Si": 0.01, "O": 0.2, "Hf": 0.59, "Yb": 0.2, "Be": 0.0}, "threshold_shift_V": -1.277, "largest_force_left_eV_per_angstrom": 0.118, "dopants": {"Be": {"effective_coordination_number": 3.34, "oxygen_bond_angstrom": 1.587, "share_of_its_oxygens_on_Si": 0.57, "share_of_its_oxygens_on_Hf": 0.29}, "Yb": {"effective_coordination_number": 5.6, "oxygen_bond_angstrom": 2.226, "share_of_its_oxygens_on_Si": 0.34, "share_of_its_oxygens_on_Hf": 0.69}}, "Si_O_Si_bridges": 43, "oxygens_on_one_Si": 11, "O_O_bonds": 0}, "structure_from_the_learned_potentials": {"cell_angstrom": [10.5, 10.5, 29.0], "elements": "Si Si O O O Si O Si Si O O Si O O Si O O O O O O Si O O Si Si Si Si O O O Si O O O O Si O Si O O O O O Si O O O Si O O Si O Si O O Si O O O Si O Si O O O O O Si O Si O Hf O Hf O O O O O O O O O Hf Hf Hf Hf O O O O O O O Hf Hf Hf O O O O O Hf Hf O O O O Hf O Hf O O O Hf O Hf Hf O Hf O O Hf O O O O Hf Hf Hf O Hf O O O O O Hf O Hf O O O O O Yb O O Yb Be O Be O O O Yb O O Yb Yb Yb O", "tags": "1101001110111000010010110100001001100010000000110111110001011111001110111111111111212121212221121122212222212222121221221212122121211121211112221111111111111111111", "positions_angstrom": [[10.231, 7.454, 12.594], [5.737, 7.526, 9.676], [6.332, 1.3, 5.35], [3.589, 1.87, 11.507], [5.314, 8.679, 8.557], [4.929, 1.329, 6.203], [3.956, 2.433, 13.964], [8.741, 4.131, 10.605], [1.03, 10.349, 13.263], [9.841, 3.925, 7.077], [7.719, 4.545, 11.767], [10.109, 5.17, 14.712], [8.086, 1.789, 13.445], [1.359, 10.039, 5.596], [8.41, 9.022, 7.544], [3.289, 8.158, 5.776], [5.456, 6.79, 6.573], [9.931, 5.225, 10.487], [3.045, 9.826, 7.789], [9.927, 9.384, 7.115], [4.5, 6.59, 10.171], [8.284, 3.799, 7.538], [1.393, 1.128, 10.503], [1.498, 0.107, 14.79], [10.483, 0.13, 6.241], [7.272, 0.422, 13.054], [7.74, 1.018, 6.124], [6.879, 6.454, 7.267], [4.402, 2.863, 6.283], [0.426, 1.409, 7.111], [0.215, 1.249, 12.984], [3.821, 6.833, 6.556], [3.861, 0.31, 5.513], [9.526, 3.493, 20.001], [5.898, 6.155, 12.948], [8.003, 7.577, 6.939], [0.567, 2.962, 7.503], [3.082, 6.84, 8.034], [0.636, 2.542, 10.656], [7.867, 2.301, 7.11], [8.279, 9.181, 9.136], [9.19, 0.723, 5.37], [6.716, 6.516, 8.887], [3.444, 5.372, 5.929], [4.472, 10.071, 8.562], [1.948, 3.514, 6.928], [5.4, 3.576, 12.064], [3.895, 10.329, 10.068], [2.856, 9.693, 6.159], [1.013, 6.639, 11.964], [9.509, 2.703, 11.166], [3.447, 5.813, 9.201], [6.579, 8.204, 10.867], [6.413, 4.633, 12.749], [8.104, 3.951, 9.13], [0.556, 2.949, 9.121], [3.469, 4.04, 6.879], [0.276, 8.83, 13.403], [7.447, 10.14, 6.906], [5.765, 0.948, 12.673], [4.734, 2.192, 12.581], [2.288, 10.091, 12.251], [0.961, 5.297, 11.046], [2.084, 5.499, 9.941], [3.98, 4.497, 8.384], [5.157, 0.792, 7.737], [1.278, 3.754, 11.573], [7.932, 10.283, 11.664], [2.821, 0.55, 11.046], [7.414, 4.981, 6.842], [8.04, 8.935, 10.764], [9.207, 8.001, 11.447], [7.629, 4.209, 19.635], [7.822, 8.305, 17.954], [9.227, 6.786, 17.218], [2.641, 2.408, 16.255], [6.504, 4.241, 14.369], [6.022, 5.494, 19.962], [0.883, 3.332, 18.091], [2.624, 7.842, 16.603], [4.365, 3.265, 17.931], [9.437, 0.308, 19.564], [2.495, 9.528, 23.642], [2.526, 5.556, 19.07], [2.493, 2.844, 22.116], [2.535, 2.04, 18.232], [5.992, 8.093, 22.122], [5.579, 6.344, 14.906], [4.243, 6.689, 21.636], [6.007, 8.239, 20.004], [9.495, 9.524, 23.647], [7.743, 9.211, 21.829], [2.492, 1.468, 23.589], [7.957, 5.721, 18.41], [4.077, 0.688, 18.354], [4.245, 0.178, 23.214], [6.26, 6.904, 18.455], [7.807, 9.661, 19.49], [2.494, 6.718, 23.592], [0.744, 9.211, 21.826], [0.746, 6.69, 21.635], [9.734, 3.642, 13.899], [0.743, 3.961, 21.824], [5.993, 2.845, 22.116], [7.744, 0.177, 23.215], [2.491, 4.276, 23.643], [7.742, 6.691, 21.636], [2.571, 3.175, 20.0], [4.242, 1.44, 21.632], [7.744, 5.428, 23.215], [0.746, 1.439, 21.631], [9.494, 2.844, 22.116], [5.969, 2.994, 19.957], [5.995, 4.272, 23.645], [9.758, 1.89, 16.104], [4.243, 5.428, 23.217], [7.745, 1.44, 21.632], [4.41, 3.214, 15.702], [0.744, 5.427, 23.214], [9.494, 6.715, 23.589], [0.521, 9.447, 19.408], [4.244, 3.962, 21.828], [4.69, 5.926, 17.847], [9.494, 8.094, 22.12], [2.49, 8.894, 19.903], [4.247, 9.214, 21.825], [9.494, 1.464, 23.585], [10.438, 8.662, 17.645], [2.495, 8.094, 22.119], [4.407, 9.569, 19.526], [0.744, 0.178, 23.212], [7.044, 6.95, 16.153], [4.275, 4.632, 19.448], [6.018, 2.132, 16.184], [5.993, 9.522, 23.65], [7.352, 0.27, 17.676], [9.494, 4.274, 23.643], [1.177, 0.598, 18.323], [6.012, 1.696, 18.286], [6.074, 0.241, 19.831], [0.86, 4.591, 19.636], [5.995, 1.462, 23.584], [7.744, 3.962, 21.826], [5.991, 6.713, 23.591], [4.031, 5.177, 15.454], [1.117, 4.628, 15.155], [0.988, 8.822, 15.867], [8.994, 5.014, 15.921], [0.179, 6.859, 15.735], [2.038, 5.822, 16.826], [9.432, 2.351, 12.885], [0.141, 5.902, 18.303], [4.078, 8.223, 16.557], [4.994, 8.684, 17.74], [9.44, 8.336, 20.073], [9.614, 6.299, 13.556], [0.907, 2.384, 14.929], [7.296, 9.916, 14.299], [7.736, 2.952, 18.047], [8.018, 2.992, 15.46], [9.711, 1.918, 18.204], [6.712, 9.223, 16.174], [4.889, 8.174, 15.25]]}, "structure_after_r2SCAN": {"cell_angstrom": [10.5, 10.5, 29.0], "elements": "Si Si O O O Si O Si Si O O Si O O Si O O O O O O Si O O Si Si Si Si O O O Si O O O O Si O Si O O O O O Si O O O Si O O Si O Si O O Si O O O Si O Si O O O O O Si O Si O Hf O Hf O O O O O O O O O Hf Hf Hf Hf O O O O O O O Hf Hf Hf O O O O O Hf Hf O O O O Hf O Hf O O O Hf O Hf Hf O Hf O O Hf O O O O Hf Hf Hf O Hf O O O O O Hf O Hf O O O O O Yb O O Yb Be O Be O O O Yb O O Yb Yb Yb O", "tags": "1101001110111000010010110100001001100010000000110111110001011111001110111111111111212121212221121122212222212222121221221212122121211121211112221111111111111111111", "positions_angstrom": [[10.245, 7.399, 12.547], [5.742, 7.532, 9.683], [6.332, 1.3, 5.35], [3.612, 1.821, 11.449], [5.314, 8.679, 8.557], [4.929, 1.329, 6.203], [4.06, 2.316, 13.882], [8.779, 4.092, 10.592], [1.046, 10.299, 13.209], [9.841, 3.925, 7.077], [7.785, 4.487, 11.774], [10.236, 5.163, 14.683], [8.136, 1.752, 13.415], [1.359, 10.039, 5.596], [8.41, 9.022, 7.544], [3.289, 8.158, 5.776], [5.456, 6.79, 6.573], [9.968, 5.188, 10.478], [3.045, 9.826, 7.789], [9.927, 9.384, 7.115], [4.498, 6.601, 10.17], [8.284, 3.799, 7.538], [1.409, 1.092, 10.449], [1.556, 0.037, 14.72], [10.483, 0.13, 6.241], [7.355, 0.379, 12.991], [7.74, 1.018, 6.124], [6.879, 6.454, 7.267], [4.402, 2.863, 6.283], [0.426, 1.409, 7.111], [0.273, 1.219, 12.922], [3.821, 6.833, 6.556], [3.861, 0.31, 5.513], [9.691, 3.291, 19.805], [5.897, 6.046, 12.831], [8.003, 7.577, 6.939], [0.567, 2.962, 7.503], [3.082, 6.84, 8.034], [0.659, 2.506, 10.645], [7.867, 2.301, 7.11], [8.279, 9.181, 9.136], [9.19, 0.723, 5.37], [6.716, 6.516, 8.887], [3.444, 5.372, 5.929], [4.472, 10.071, 8.562], [1.948, 3.514, 6.928], [5.484, 3.463, 11.969], [3.906, 10.279, 10.061], [2.856, 9.693, 6.159], [1.059, 6.61, 11.942], [9.539, 2.664, 11.144], [3.455, 5.814, 9.202], [6.596, 8.209, 10.869], [6.448, 4.534, 12.694], [8.104, 3.951, 9.13], [0.556, 2.949, 9.121], [3.469, 4.04, 6.879], [0.285, 8.786, 13.346], [7.447, 10.14, 6.906], [5.842, 0.848, 12.559], [4.807, 2.088, 12.487], [2.293, 10.028, 12.19], [0.994, 5.257, 11.04], [2.094, 5.461, 9.919], [3.98, 4.497, 8.384], [5.157, 0.792, 7.737], [1.316, 3.713, 11.562], [8.048, 10.272, 11.613], [2.823, 0.507, 11.008], [7.414, 4.981, 6.842], [8.072, 8.906, 10.75], [9.23, 7.939, 11.395], [7.8, 4.042, 19.449], [7.986, 8.134, 17.754], [9.459, 6.652, 17.203], [2.803, 2.303, 16.112], [6.507, 4.146, 14.322], [6.184, 5.296, 19.734], [1.053, 3.134, 17.931], [2.761, 7.72, 16.451], [4.536, 3.103, 17.775], [9.6, 0.104, 19.397], [2.68, 9.29, 23.421], [2.69, 5.35, 18.981], [2.677, 2.606, 21.895], [2.706, 1.857, 18.049], [6.177, 7.854, 21.901], [5.544, 6.267, 14.769], [4.428, 6.451, 21.415], [6.184, 8.044, 19.794], [9.679, 9.286, 23.426], [7.927, 8.973, 21.608], [2.677, 1.23, 23.368], [8.13, 5.59, 18.288], [4.246, 0.525, 18.2], [4.43, -0.06, 22.992], [6.393, 6.713, 18.223], [7.978, 9.464, 19.309], [2.678, 6.48, 23.37], [0.928, 8.973, 21.605], [0.931, 6.452, 21.414], [9.823, 3.602, 13.862], [0.928, 3.723, 21.602], [6.178, 2.606, 21.895], [7.929, -0.061, 22.994], [2.676, 4.038, 23.422], [7.926, 6.453, 21.414], [2.753, 2.952, 19.817], [4.427, 1.202, 21.411], [7.928, 5.19, 22.994], [0.93, 1.201, 21.41], [9.678, 2.605, 21.895], [6.161, 2.801, 19.774], [6.179, 4.034, 23.424], [9.873, 1.81, 15.973], [4.428, 5.19, 22.996], [7.929, 1.201, 21.411], [4.576, 3.103, 15.585], [0.929, 5.189, 22.993], [9.678, 6.476, 23.368], [0.705, 9.29, 19.267], [4.428, 3.724, 21.607], [4.747, 5.783, 17.715], [9.678, 7.855, 21.899], [2.676, 8.725, 19.721], [4.431, 8.976, 21.604], [9.678, 1.225, 23.364], [10.63, 8.497, 17.514], [2.679, 7.856, 21.898], [4.592, 9.405, 19.361], [0.929, -0.06, 22.991], [6.966, 6.77, 16.056], [4.442, 4.443, 19.304], [6.153, 1.972, 16.046], [6.177, 9.284, 23.429], [7.525, 0.099, 17.517], [9.679, 4.036, 23.422], [1.35, 0.417, 18.159], [6.172, 1.518, 18.119], [6.256, 0.054, 19.649], [1.037, 4.37, 19.477], [6.179, 1.224, 23.362], [7.929, 3.724, 21.605], [6.175, 6.475, 23.37], [4.065, 5.058, 15.351], [1.24, 4.55, 15.088], [1.113, 8.691, 15.722], [9.11, 4.952, 15.878], [0.29, 6.73, 15.598], [2.301, 5.682, 16.734], [9.48, 2.334, 12.877], [0.362, 5.726, 18.184], [4.186, 8.172, 16.395], [5.14, 8.547, 17.568], [9.622, 8.126, 19.861], [9.638, 6.238, 13.496], [1.03, 2.353, 14.845], [7.405, 9.817, 14.188], [7.893, 2.804, 17.854], [8.137, 2.947, 15.422], [9.878, 1.733, 18.056], [6.823, 9.07, 16.036], [4.96, 8.131, 15.07]]}, "run_times": ["melt and quench of 2 cells with the learned potential PET-MAD, 64 runs (163 atoms): 3,358 to 9,322 s each on 4 vCPUs (AMD EPYC).", "r²SCAN relaxation in VASP, 128 runs (163 atoms): 1,114 to 22,033 s each on 16 vCPUs (AMD EPYC, Intel Xeon).", "HSE06 single point in VASP, 4 runs (163 atoms): 1,211 to 2,397 s each on 16 vCPUs (AMD EPYC, Intel Xeon)."]}